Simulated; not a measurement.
{"formula": "BaIn3", "space_group": "Cmcm", "property": "relaxed structure and formation energy", "method": {"name": "r²SCAN", "program": "dft", "known_error": "On alloys and other crystals with few anions or none in our tests, it missed measured formation enthalpies by 0.05 eV per atom and volumes by 1.5% on average. Its competing phases and elements may have used any of our builds. Put on one zero, their energies agreed within 0.13 meV per atom in nine of ten, but about one magnetic run in fifty ended in another state."}, "notes": ["A learned potential took the relaxation's first steps, and DFT finished it. No distortion of lower symmetry was looked for, except any that an order of spins or orbitals brings, so the crystal may be unstable against one.", "The hull is built from a list of measured and predicted phases of these elements, in the same method. Most of those were relaxed by a learned potential and then loosely by DFT, which in a few left the potential's cell as it was.", "The states at the Fermi level are averaged over about 0.1 eV.", "A label such as In1 counts that element's sites, in the structure's order.", "The formation energy is relative to bcc Ba and tetragonal In."], "values": {"formation_energy_eV_per_atom": -0.492, "energy_above_hull_meV_per_atom": 74, "cohesive_energy_eV_per_atom": 2.8, "band_gap_eV": 0.0, "states_at_fermi_level_per_eV_per_atom": 0.38, "unenhanced_sommerfeld_coefficient_mJ_per_K2_per_mol_of_atoms": 0.89, "density_g_per_cm3": 6.46, "volume_Å3_per_atom": 30.95, "magnetic_order": "none", "dimensions_of_bonding": 3, "is_polar": false, "nearest_neighbours_Å": {"In–In": 3.07, "Ba–In": 3.51}, "neighbours": {"Ba": "13 In at 3.51 to 3.95 Å", "In1": "6 In (4 at 3.14 and 2 at 3.23 Å) and 3 Ba (2 at 3.62 and 1 at 3.64 Å)", "In2": "5 In at 3.07 to 3.23 Å and 5 Ba (2 at 3.51, 1 at 3.92 and 2 at 3.95 Å)"}, "lowest_mixture_of_other_formulas": [{"formula": "BaIn4", "space_group": "I4/mmm", "share_of_atoms": 0.625, "formation_energy_eV_per_atom": -0.513, "structure_is_from": "the Materials Project"}, {"formula": "BaIn2", "space_group": "Imma", "share_of_atoms": 0.375, "formation_energy_eV_per_atom": -0.655, "structure_is_from": "the Materials Project"}], "energy_above_that_mixture_meV_per_atom": 74}, "structure": {"cell": {"a": 5.078, "b": 12.434, "c": 7.844}, "sites": [["Ba", "4c", 0, 0.0893, 0.25], ["In", "4c", 0, 0.7965, 0.25], ["In", "8f", 0, 0.379, 0.0543]], "relaxed_in": "r²SCAN", "before_relaxation": {"source": "a calculated one from the Alexandria database", "space_group": "Cmcm", "cell": {"a": 5.192, "b": 12.418, "c": 7.858}, "sites": [["Ba", "4c", 0, 0.0907, 0.25], ["In", "4c", 0, 0.7997, 0.25], ["In", "8f", 0, 0.3784, 0.0522]]}}, "notes_on_the_results": {"notes": ["Another structure of this formula, one built by analogy with a form of BaTl₃, in space group P6_3/mmc, lies 4 meV per atom above the crystal, which counts as a tie, and its volume is about 4% larger.", "No moments survive from a start with parallel spins."]}, "run_times": {"relaxation_and_ground_state": ["The learned potential PET-MAD, first guess at the structure, which DFT may not use (8 atoms): 17 s on 4 vCPUs (AMD EPYC).", "r²SCAN single point, 4 runs (8 atoms): from 9 s (45 k-points, spin-polarised) to 23 s (120 k-points, spin-polarised, light settings) on 4 vCPUs (Intel Xeon), summing to 60 s.", "r²SCAN relaxation (8 atoms, 162 k-points, 7 steps): 12 s on 16 vCPUs (Intel Xeon).", "r²SCAN single point with band energies (8 atoms, 192 k-points, bands at 172 k-points): 7 s on 16 vCPUs (AMD EPYC).", "Together these used 10 vCPU-minutes."]}}